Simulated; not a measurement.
{"formula": "Ba2InNbO6", "space_group": "P4/mmm", "property": "effective masses", "method": {"name": "r²SCAN without spin–orbit coupling or phonons, as the bare bands' conductivity masses, averaged over each edge's carriers at 300 K", "program": "The DFT code and BoltzTraP2 26.3.1"}, "notes": ["A carrier's mass is the harmonic mean over directions.", "The distance to the next band is the least at one k-point, among the states within 0.1 eV of the edge.", "Values are capped at 50 mₑ. A heavier mass is only rough, and the interpolation's noise can make it far too light.", "The remaining notes are on the crystal's structure and ground state.", "The gap of an oxide of Zn, Cd, In or tetravalent Sn in r²SCAN is often half the real one."], "caution": "Some of these results are doubtful; see the notes after them.", "values": {"electron_mass_mₑ": 0.5, "electron_masses_by_direction_mₑ": {"in the ab plane": 0.33, "along c": "over 50"}, "electron_density_of_states_mass_mₑ": 1.4, "effective_density_of_conduction_states_at_300_K_per_cm3": 4.2e+19, "conduction_bottom_at": "Γ", "distance_to_the_next_conduction_band_eV": 1.78, "hole_mass_mₑ": 0.66, "hole_masses_by_direction_mₑ": {"in the ab plane": 0.44, "along c": "over 50"}, "hole_density_of_states_mass_mₑ": 1.7, "effective_density_of_valence_states_at_300_K_per_cm3": 5.6e+19, "valence_top_at": "M", "distance_to_the_next_valence_band_eV": 0.64}, "structure": {"cell": {"a": 4.141, "c": 8.43}, "sites": [["Ba", "2g", 0, 0, 0.2321], ["In", "1c", 0.5, 0.5, 0], ["Nb", "1d", 0.5, 0.5, 0.5], ["O", "2e", 0, 0.5, 0.5], ["O", "2f", 0, 0.5, 0], ["O", "2h", 0.5, 0.5, 0.2712]], "relaxed_in": "r²SCAN", "starting_structure": "a calculated one from the Alexandria database"}, "ground_state": {"method": "r²SCAN", "program": "dft", "energy_above_hull_meV_per_atom": 64, "magnetic_order": "none"}, "notes_on_the_results": {"notes": ["Electrons, whose edge lies at Γ: 0.33 mₑ in the ab plane and over 93000 along c, with a harmonic mean of 0.50. Their density-of-states mass, with all bands and valleys, is 1.41 mₑ. At the edge's own wavevector, the next band lies 1.89 eV higher. Among the states within 0.1 eV of the edge, that vertical distance falls to about 1.78 eV.", "Holes, whose edge lies at M: 0.44 mₑ in the ab plane and 21000 along c, with a harmonic mean of 0.66. Their density-of-states mass, with all bands and valleys, is 1.70 mₑ. At the edge's own wavevector, the next band lies 0.70 eV lower. Among the states within 0.1 eV of the edge, that vertical distance falls to about 0.64 eV.", "The gap of these bands, 0.45 eV, is well under HSE06's with spin–orbit coupling, 1.27, so their edges may be other states than the real ones, or have other shapes.", "The remaining notes are on the crystal's structure and ground state.", "The crystal lies 64 meV per atom above another structure of this formula, one from the Materials Project in space group Fm-3m."], "on_the_method": {"known_error": "These bands' gap is far from HSE06's, which our tests don't cover, and a light band's mass can then be off by a factor of two or more."}}, "run_times": {"this_property": ["r²SCAN single point with band energies, 3 runs (10 atoms, 144 k-points): from 9 s (bands at 2 k-points) to 17 s (bands at 106 k-points) on 4 vCPUs (AMD EPYC), summing to 37 s.", "r²SCAN single point with band energies, 4 runs (10 atoms, 144 k-points): from 7 s (bands at 192 k-points) to 15 s (bands at 320 k-points) on 16 vCPUs (AMD EPYC), summing to 46 s.", "BoltzTraP2, band interpolation and Boltzmann transport (10 atoms, 2 bands, 550 irreducible k-points): 14 s on 4 vCPUs (AMD EPYC).", "Together these used 16 vCPU-minutes."]}}